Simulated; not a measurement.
{"formula": "AuSn2P", "space_group": "R-3m", "property": "Mössbauer parameters", "of": {"nucleus": "197Au"}, "method": {"name": "r²SCAN", "program": "dft", "known_error": "Those of linear gold(I) were 11 to 38% too small, and those of square-planar gold(III) up to 1.9 mm/s off, most of all where the measured one is near zero."}, "notes": ["Spin–orbit coupling is left out, which can move the gradients at and beside Au and Sn. In our tests it moved some heavy elements' by next to nothing, and Bi's in Bi₂Se₃ by over half.", "The line was fitted to shifts from −1.47 to +2.45 mm/s, so one outside that range may be further off."], "structure": {"cell": {"a": 3.847, "c": 20.741}, "sites": [["Au", "3a", 0, 0, 0], ["Sn", "6c", 0, 0, 0.2466], ["P", "3b", 0, 0, 0.5]], "relaxed_in": "r²SCAN", "starting_structure": "a calculated one from the Alexandria database"}, "values": {"sites": {"Au": {"isomer_shift_mm_per_s": null, "quadrupole_splitting_mm_per_s": -1.26, "Vzz_1e21_V_per_m2": -11.9, "asymmetry": 0, "Vzz_axis": "along c"}}}, "ground_state": {"method": "r²SCAN", "program": "dft", "energy_above_hull_meV_per_atom": 35, "magnetic_order": "none"}, "notes_on_the_results": {"notes": ["The parameters are for atoms at rest. Velocities are for the γ ray of 77.3 keV. The splitting has the sign of eQVzz, for the ground level's tabulated quadrupole moment Q of +547 mb (Stone, IAEA, INDC(NDS)-0833, 2021).", "At Au the isomer shift comes out as +4.98 mm/s.", "By Löwdin's projections in the DFT code, Au's d orbitals hold 9.64 electrons, and dxy + dx²−y² − (dxz + dyz)/2 − dz² is +0.04, with z along the axis of Vzz. These counts move charge from anions to cations, so they compare only between sites with like neighbours, and to about 0.03 electron. A positive imbalance makes Vzz more positive, but uneven p orbitals, which aren't counted, often outweigh it.", "The isomer shift is against a source in Pt, from the density at the nucleus by a straight line that is fitted to the measured shifts of 12 sites. It misses those by nearly a fifth of their range, so the shift isn't given as a value."]}, "run_times": {"this_property": ["r²SCAN single point with electric field gradients (4 atoms, 13,500 k-points): 90 s on 4 vCPUs (Intel Xeon).", "r²SCAN single point with electric field gradients on a coarser k-mesh as a check (4 atoms, 4,624 k-points): 68 s on 4 vCPUs (Intel Xeon).", "r²SCAN single point (4 atoms, 2,916 k-points): 21 s on 4 vCPUs (AMD EPYC).", "Together these used 12 vCPU-minutes."]}}